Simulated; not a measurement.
{"material": "amorphous Co₇₅P₂₅", "nominal_atomic_percent": {"Co": 75.0, "P": 25.0}, "how_its_cells_were_made": "The learned potential PET-OMat-S 1.0 cooled 4 melts of about 100 atoms (starting temperature 1600 to 1700 K) at 17 to 18 K/ps, with its pressure corrected to DFT's, to 45% of their starting temperature, and then to 300 K in a few ps. VASP, in r²SCAN at one k-point, with collinear spin from a ferromagnetic start, then relaxed each glass's atoms and volume at 0 K. So fast a quench leaves more disorder than a real glass has, and the composition may really crystallise or unmix.", "cell": "Number 2 of 4. One cell's values scatter about the glass's.", "atoms_in_the_cell": {"Co": 75, "P": 25}, "structure": {"method": "A learned potential's quench, relaxed in r²SCAN by VASP.", "cubic_cell_side_angstrom": 10.297, "positions_angstrom": {"Co": [[7.38, 0.82, 0.47], [6.82, 8.29, 3.85], [5.96, 9.09, 8.14], [0.28, 9.06, 0.57], [3.03, 8.8, 0.7], [6.76, 1.8, 4.21], [5.58, 1.53, 8.79], [1.16, 2.14, 7.41], [8.48, 5.03, 7.83], [3.9, 3.67, 10.07], [0.15, 6.08, 9.2], [10.17, 8.61, 5.62], [1.91, 1.36, 3.46], [2.39, 6.94, 7.53], [4.29, 8.39, 6.37], [4.97, 4.21, 2.0], [6.18, 3.05, 0.29], [0.27, 8.37, 8.14], [3.56, 2.59, 7.81], [8.23, 8.91, 9.9], [3.69, 0.97, 10.01], [1.77, 2.39, 9.78], [0.6, 3.1, 4.81], [2.1, 4.78, 5.82], [7.81, 2.49, 8.76], [9.62, 5.14, 1.19], [8.99, 3.86, 3.16], [4.46, 2.79, 3.96], [8.3, 10.2, 4.86], [1.82, 4.44, 8.35], [4.15, 0.33, 7.34], [3.88, 5.3, 3.91], [3.22, 6.19, 9.84], [5.78, 6.6, 5.33], [1.16, 6.78, 1.03], [5.64, 5.5, 10.22], [4.97, 9.17, 2.34], [9.7, 1.45, 3.12], [6.78, 7.61, 1.4], [8.35, 9.18, 7.22], [6.57, 0.65, 6.63], [5.49, 9.76, 0.12], [9.87, 1.02, 9.31], [2.24, 9.17, 2.99], [2.8, 1.47, 5.67], [9.97, 3.5, 9.24], [0.19, 7.75, 3.07], [6.53, 4.44, 4.11], [0.39, 0.79, 5.38], [3.21, 2.54, 1.72], [5.41, 1.39, 1.96], [7.25, 5.01, 1.61], [1.79, 0.0, 9.03], [1.92, 7.28, 4.97], [8.96, 4.66, 5.37], [8.16, 6.98, 6.0], [4.83, 4.3, 6.13], [8.67, 2.82, 1.05], [7.15, 3.01, 6.37], [1.38, 0.81, 1.13], [8.88, 1.35, 7.02], [8.0, 6.47, 9.96], [2.08, 9.35, 6.73], [2.73, 4.91, 1.76], [6.03, 4.1, 8.33], [4.97, 6.63, 7.9], [0.79, 3.15, 1.9], [0.83, 5.26, 3.41], [8.65, 9.38, 2.27], [8.33, 6.33, 3.24], [4.18, 7.84, 3.99], [4.36, 6.77, 1.7], [3.69, 8.71, 8.7], [5.27, 10.09, 4.76], [0.22, 6.25, 6.77]], "P": [[6.8, 10.27, 2.93], [3.44, 0.37, 1.91], [0.19, 0.01, 7.36], [6.91, 5.15, 6.36], [0.11, 4.05, 6.99], [5.35, 7.63, 9.93], [7.53, 0.31, 8.64], [1.31, 4.62, 0.19], [5.03, 2.07, 5.97], [7.91, 4.36, 9.84], [5.97, 6.35, 3.11], [9.17, 7.37, 1.32], [8.8, 2.27, 5.04], [3.91, 4.79, 8.15], [9.45, 0.71, 1.12], [1.71, 7.87, 9.53], [2.41, 3.59, 3.67], [8.76, 7.24, 8.12], [0.21, 9.77, 3.68], [2.42, 6.98, 2.77], [3.72, 6.31, 5.88], [9.93, 6.58, 4.74], [6.56, 8.62, 6.0], [3.1, 9.72, 4.86], [6.92, 2.94, 2.41]]}}, "density": {"method": "The volume that VASP's r²SCAN gave after the learned potential's quench.", "known_error": "Against 31 measured amorphous metals it was 3% high on average, and its root-mean-square error in a change was 9%.", "g_per_cm3": 7.9}}